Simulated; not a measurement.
{"formula": "MgWO4", "space_group": "P2/c", "property": "surface energy and band edges", "of": {"face": "(0 0 1)", "termination": "O, with O at 0.11 Å and MgW at 0.49 Å beneath it as cut"}, "method": {"name": "r²SCAN on a slab, with HSE06 for the band edges that are marked so", "program": "dft", "known_error": "In our tests on ten faces, ionisation energies were on average 0.4 eV off in HSE06 and 0.8 in r²SCAN, and up to 1.1 and 1.7 too low (MgO), and seven faces' affinities 0.3 and 0.4 eV off on average, and up to 0.9 and 1.2; the surface energy is untested."}, "notes": ["The cut breaks 6.8 Mg–O (2.10 Å) and 6.8 W–O (1.99 Å) bonds per nm², for the two new faces together.", "The slab is bare and stoichiometric. A learned potential (PET-OMat) chose its cut and starting positions, from which r²SCAN relaxed it, with its middle held. A reconstruction may have been missed.", "The values leave out spin–orbit coupling.", "The remaining notes are on the crystal's structure and ground state.", "A crystal with this formula and space group has been made, but this one began from another, predicted structure, and needn't have the same arrangement of atoms.", "In a wide-gap oxide of Ti, V, Nb, Ta, Mo or W, the gap in r²SCAN is typically 0 to 15% below the measured edge of absorption, by our tests."], "caution": "Some of these results are doubtful; see the notes after them.", "values": {"surface_energy_J_per_m2": 0.62, "ionisation_energy_eV": 7.9, "electron_affinity_eV": 4.52, "ionisation_energy_hse06_eV": 8.67, "electron_affinity_hse06_eV": 4.26, "gap_at_face_eV": 3.38, "tensile_surface_stress_averaged_over_directions_N_per_m": 1.2, "outer_atoms_move_out_from_slab_middle_A": {"O": {"least": 0.12, "greatest": 0.23}}}, "structure": {"cell": {"a": 5.428, "b": 5.452, "c": 5.526, "beta": 116.69}, "sites": [["Mg", "2e", 0, 0.1315, 0.25], ["W", "2f", 0.5, 0.6497, 0.25], ["O", "4g", 0.222, 0.1359, 0.6739], ["O", "4g", 0.3104, 0.3854, 0.349]], "relaxed_in": "r²SCAN", "starting_structure": "a calculated one from the Alexandria database", "slab": {"atoms": 120, "thickness_A": 24.7, "surface_cell": {"a": 5.45, "b": 10.86, "gamma": 90.0}}}, "ground_state": {"method": "r²SCAN", "program": "dft", "energy_above_hull_meV_per_atom": 51, "magnetic_order": "none"}, "notes_on_the_results": {"notes": ["Relaxing doubles the face's cell.", "It moves O atoms by up to 1.7 Å, so the values are of a face that has rearranged, and may no longer end as it was cut.", "Another cut of this face gives 0.63 J/m².", "The remaining notes are on the crystal's structure and ground state.", "The crystal lies 51 meV per atom above another structure of this formula, a measured one (COD 9013903) in space group P2/c too but 10% smaller in volume."]}, "run_times": {"this_property": ["The learned potential PET-OMat, first guess at the structure, which DFT may not use (12 atoms): 8 s on 4 vCPUs (Intel Xeon).", "The learned potential PET-OMat, screening and relaxations of candidate slabs, 3 runs (at most 128 atoms): from 2.8 min (1 face) to 10 min (14 faces) on 16 vCPUs (AMD EPYC), summing to 16 min.", "r²SCAN relaxation in a fixed cell, 8 runs (cell with vacuum): from 22 s (36 atoms, 9 k-points, 9 steps) to 71 s (108 atoms, 6 k-points, 7 steps) on 16 vCPUs (AMD EPYC), summing to 5.9 min.", "r²SCAN single point, 11 runs (cell with vacuum): from 15 s (36 atoms, 12 k-points) to 62 s (108 atoms, 9 k-points) on 16 vCPUs (AMD EPYC), summing to 5.5 min.", "r²SCAN single point, 4 runs: from 10 s (12 atoms, 84 k-points) to 24 s (36 atoms, 6 k-points, cell with vacuum) on 4 vCPUs (AMD EPYC), summing to 69 s.", "r²SCAN single point with band energies, 4 runs (cell with vacuum): from 46 s (60 atoms, 12 k-points, bands at 29 k-points) to 2.0 min (120 atoms, 8 k-points, bands at 22 k-points) on 16 vCPUs (AMD EPYC), summing to 6.3 min.", "r²SCAN single point with band energies, 2 runs (12 atoms, bands at 1 k-point): 6 s (32 k-points) and 8 s (48 k-points) on 4 vCPUs (AMD EPYC).", "HSE06 single point with band energies (12 atoms, 32 k-points, bands at 4 k-points): 10 s on 16 vCPUs (AMD EPYC).", "HSE06 single point, 4 runs (cell with vacuum): from 47 s (36 atoms, 6 k-points) to 2.6 min (72 atoms, 6 k-points) on 16 vCPUs (AMD EPYC), summing to 6.9 min.", "Together these used 11 vCPU-hours.", "These runs were for 4 cuts of its faces together."]}}